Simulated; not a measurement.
{"formula": "Al2TeSe2", "space_group": "I4_1md", "property": "point defect", "of": {"defect": "F on Te's site"}, "method": {"name": "r²SCAN+rVV10 supercell at one k-point, searched from several starting structures in PBEsol, corrected for its size, and set against HSE06's band edges", "program": "VASP 6.6.1, with our DFT code for the band edges and the permittivity, and pydefect 0.10.1 for the correction"}, "notes": ["Charges from +1 to −3 were calculated, in a supercell of 50 atoms whose images lie 10.7 Å apart. There, at one mean-value k-point, away from Γ, VASP relaxed 18 defect structures with PBEsol, and then, with r²SCAN+rVV10, the best at each charge that the defect held. A relaxation stops, often at its first step in the second functional, once it is predicted to gain under 4 meV more in the first or 8 meV in the second, and that gain is counted. One that runs out of steps may have up to 50 meV left. The size correction (after Kumagai and Oba) uses a static permittivity of 6.8 to 8.1 by axis.", "F₂ is taken as no richer than at 1000 K and 1 bar, and all else is at 0 K.", "The remaining notes are on the crystal's structure and ground state.", "The gap in r²SCAN+rVV10 is typically 20 to 30% too narrow, by our tests.", "With spin–orbit coupling a gap in r²SCAN+rVV10 is usually too narrow, so it needn't be nearer the real one than the gap without."], "caution": "Some of these results are doubtful; see the notes after them.", "values": {"host_band_gap_eV": 3.29, "stable_charges": [1, 0, -1, -3], "transition_levels": [{"charges": "+1/0", "above_valence_band_eV": 1.54, "below_conduction_band_eV": 1.74}, {"charges": "0/-1", "above_valence_band_eV": 1.94, "below_conduction_band_eV": 1.35}, {"charges": "-1/-3", "above_valence_band_eV": 2.87, "below_conduction_band_eV": 0.41}], "formation_energy_with_fermi_level_at_valence_band_top_eV": {"+1": 0.65, "0": 2.19, "-1": 4.13, "-2": 7.29, "-3": 9.88}, "formation_energy_with_fermi_level_in_mid_gap_eV": 2.19, "growth_for_these_energies": {"favours_the_defect": "most", "chemical_potentials_from_elements_at_0_K_eV": {"F": -5.21, "Te": -0.95}, "in_equilibrium_with": ["elemental Al", "solid Al₂Se₃ (structure by analogy)", "solid AlF₃ from the Materials Project"]}, "unpaired_electrons": {"+1": 0, "0": 1, "-1": 0, "-3": 0}, "capture_of_a_carrier": {"charge_before": 1, "captures": "electron", "zero_phonon_line_eV": 1.74, "relaxation_energy_eV": 1.0, "mean_phonon_energy_meV": 16, "huang_rhys_factor": 61.2, "classical_barrier_to_nonradiative_capture_eV": 0.14, "emission_peak_if_radiative_eV": 0.74, "emission_width_at_300_K_eV": 0.55}}, "structure": {"cell": {"a": 7.27, "c": 10.669}, "sites": [["Al", "8b", 0, 0.2213, 0], ["Te", "4a", 0, 0, 0.6017], ["Se", "8b", 0, 0.25, 0.2249]], "relaxed_in": "r²SCAN+rVV10", "starting_structure": "a calculated one, made by putting other elements into a structure from the Materials Project or the Crystallography Open Database and relaxing it with the learned potential PET-OMat"}, "ground_state": {"method": "r²SCAN+rVV10", "program": "our DFT code", "energy_above_hull_meV_per_atom": 0, "magnetic_order": "none"}, "notes_on_the_results": {"notes": ["Aligned by the mean electrostatic potential, HSE06's valence-band top lies 0.30 eV below r²SCAN+rVV10's, and its conduction-band bottom 0.10 eV above r²SCAN+rVV10's, whose gap is 2.88 eV with the supercell's settings. These values leave out spin–orbit coupling, which narrows the ground state's gap by 0.12 eV. Unless it is said below, a deep level stays put while those edges move, so its depth changes by that edge's shift.", "The level (−1/−3) takes more than one electron at once (negative U), and there the charge −2 lies 0.29 eV higher.", "At a charge of +1, it has 2 Al at 1.89 Å, where Te had 2 Al at 2.57 Å, and lies 1.2 Å off the site. At a charge of 0, with one unpaired electron and 53% of the atoms' spin on one Al, it has 1 Al at 1.69 Å, where Te had 2 Al at 2.57 Å (of which 1 Al is now 2.90 Å away), and lies 1.1 Å off the site. At a charge of −1, it has 2 Al at 1.82 to 1.96 Å, where Te had 2 Al at 2.57 Å (of which 1 Al is now 3.66 Å away), and lies 1.8 Å off the site. At a charge of −3, it has 1 Al at 1.71 Å, where Te had 2 Al at 2.57 Å (of which 1 Al is now 3.23 Å away), and lies 1.6 Å off the site, and 2 Al atoms have moved 1.5 to 1.6 Å towards the defect's site.", "At a charge of +1 the defect can capture an electron from the conduction-band bottom, which frees 1.74 eV. The atoms then move, by 9.4 amu^½ Å in mass-weighted distance, and give 1.00 eV to phonons, so the emission peaks at 0.74 eV. Of that relaxation, 0.09 eV is the correction for the cell's size, mostly for the ions' polarisation beyond it. The motion and its forces are only those within the cell. By the forces that set off that motion, the phonons' mean energy is 16 meV, and so the Huang–Rhys factor is 61. That makes the band 0.30 eV wide at half its height in the cold, and 0.55 eV at 300 K. The two states' parabolas cross 0.14 eV up, which is the classical barrier to capture without light. Any error in HSE06's gap passes into these energies. Stiff modes rule the phonons' mean energy, so the Huang–Rhys factor is a lower bound. In our tests in GaN, this method's emission peaks were 0.15 to 0.9 eV too low.", "At a charge of −3 at least one starting structure didn't settle, or rearranged the whole cell, and is left out.", "The size correction reaches 2.2 eV, so the energy at a charge of −3 is less sure. Only the nearest neighbours are listed, so longer bonds may be left out. HSE06 often makes so wide a gap too narrow, by a few tenths of an eV or, in the widest, by over 2 eV, so levels may lie further from one edge or both than is given, and one just inside the true gap may be missed. The edges' error also passes into the formation energies of charged states, and of those with a shallow or localised carrier."], "on_the_method": {"known_error": "Twenty donors' levels were 0.15 eV from measured ones on average, but the seven deeper than 0.1 eV were 0.4 off and the worst 1.4; formation energies were 0.5 eV off for Schottky and Frenkel pairs, nearly all in halides, and a like calculation of neutral oxygen vacancies was 0.8 eV off."}}, "run_times": {"this_property": ["Our DFT code, r²SCAN single point, 2 runs (10 atoms): 10 s (75 k-points) and 13 s (5×5×5 k-mesh) on 4 vCPUs (AMD EPYC).", "Our DFT code, r²SCAN single point with band energies, 2 runs (10 atoms, 75 k-points): 21 s (bands at 43 k-points) and 21 s (bands at 28 k-points) on 4 vCPUs (AMD EPYC).", "Our DFT code, HSE06 single point with band energies (10 atoms, 75 k-points, bands at 2 k-points): 1.7 min on 16 vCPUs (Intel Xeon).", "Our DFT code, r²SCAN single point with band energies (10 atoms, 75 k-points, bands at 4 k-points): 13 s on 4 vCPUs (Intel Xeon).", "Our DFT code, r²SCAN DFPT Γ-point phonons, permittivity and Born charges with their ground state (10 atoms, 75 k-points, further k-points of its own for the field's response): 65 s on 16 vCPUs (Intel Xeon).", "pydefect, finite-size charge corrections, 20 runs: 1 to 3 s each on 4 vCPUs (AMD EPYC), summing to 35 s.", "Its runs, timed or not, include those on the perfect crystal, and any on an element, but not those behind its hull of competing phases."]}}